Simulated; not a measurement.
{"step": "MoCl4* + B* → MoCl3* + BCl*", "face": "Mo(321)", "about": "Part of a network of reactions for the thermal atomic layer deposition of Mo on itself. The slab was cut from the crystal at rev-vdW-DF2's lattice (a = 3.149 Å), and is 8.2 Å thick, with its lowest 45% of atoms held. It has narrow (110) terraces, between close-packed steps. In rev-vdW-DF2's tests of this slab with Cl, CO and an adatom, a finer k-mesh than the energies' moved an energy of adsorption by up to 0.02 eV (0.9%), a wider cell (where the site was the same) by 0.010 eV (0.5%), and more held layers by 0.007 eV (0.4%), where the percentages are of those energies' mean size.", "method": "Plane-wave PAW DFT in our DFT code. rev-vdW-DF2 made the structures and vibrations, from starts that learned potentials proposed, and r²SCAN+rVV10, optB88-vdW and RPBE are single points on those structures. optB88-vdW is close kin to rev-vdW-DF2, so their agreement shows little, and RPBE has no dispersion, so it binds large fragments too weakly. A star marks what is adsorbed. Each fragment is alone in its cell on a clean face, where a film that grows is crowded and rough. Energies are electronic, with no zero-point energy unless they say so. The slab is Mo66, with its lowest 30 atoms held, in a cell of 1.11 nm² by 25 Å, with a dipole correction. Its k-mesh is 2×2 shifted for structures and 3×3 for energies, which are extrapolated from a Gaussian smearing of 0.2 eV. Each energy had a search for lower electronic states. rev-vdW-DF2's also tested for a magnet, and the other methods have spin only where it found one. Wavenumbers are with the slab held still, so by the reduced mass the stretch of a bond to one of its atoms is too low, by up to about half where that atom is much the lighter. Reactants and products are each at their lowest found, and apart, from runs that aren't among those timed here. For a metal complex that any cycle doses, a whole silane, H2, O2, O3 and N2O, that is only among the forms in which it lands from the gas. Atoms count as bonded within 1.22 times the sum of their covalent radii plus 0.1 Å, and hollows of different stacking aren't told apart.", "search": "The learned potential PET-MAD began 36 scans and 80 guesses with the bonds half made, and refined the lowest, which it also tried at 24 other places. Another learned potential climbed from 32 copies of the lowest tops. DFT tried 2 of the lowest paths, and a lower one may exist. Moves between sites and conformers are taken to be faster than the step. One calculator jumped between all these structures, which is the likely cause of any warning on its trajectory's energy.", "known_errors": ["Against 15 barriers of small molecules on Ru, Rh, Ir and NiAl, derived from measurements (three are those of functionals that match molecular beams, one of them RPBE), the mean absolute error was 0.41 eV (46% of the mean size) in rev-vdW-DF2, 0.50 (55%) in r²SCAN+rVV10, 0.35 (39%) in optB88-vdW and 0.16 (18%) in RPBE. On average rev-vdW-DF2 put the 7 from the gas 0.56 eV (77%) too low, the 5 splittings on the surface 0.29 eV (31%) too low and the 3 recombinations 0.28 eV (22%) too high. In rev-vdW-DF2, 29 differences between them of over 0.2 eV (0.87 on average) were 58% off, and 86% had the right sign. So rev-vdW-DF2 missed our pass mark (0.2 eV and 25%, with differences under 50% off and 85% right in sign). RPBE met it. Trends between faces are barely tested. No measured case had a halogen, a precursor or a large ligand, or was on Mo or a silicide.", "In all 26 whole reactions that were checked against tabulated enthalpies (of metal halides, carbonyls and RuO₄), all four methods put the way from the gaseous precursor to the film too far uphill, by a mean 1.6 to 1.9 eV a molecule (47% to 57% of the mean size). Their spread doesn't show this error, and how it's shared among the steps is unknown.", "A random 162 steps were searched again on PET-MAD alone, about three times as hard and from another seed. In rev-vdW-DF2 its top was over 0.1 eV lower (about 14% of a typical barrier) in 24, and that much higher in 11. Only 10 of the lower ones were converged saddles that lead to the products, and those were at most 0.5 eV lower.", "As a test of the program alone, VASP made r²SCAN+rVV10 single points on the same structures for 1099 steps of smaller fragments without spin. Its barriers differed from our DFT code's by a mean 0.004 eV (0.6% of their mean size), and by at most 0.03."], "outcome": "The top is a saddle that was converged on DFT's forces, with a negative curvature along its mode. DFT relaxations from its two sides gave the structures before and after it. Those could stop at 0.05 eV/Å, so either may be a shelf and no true minimum.", "top_above_the_reactants_eV": {"rev-vdW-DF2": 1.01, "r²SCAN+rVV10": 1.15, "optB88-vdW": 1.05, "RPBE": 0.86, "range": "0.29 eV, 29% of their mean size (0.14 eV without RPBE)"}, "rates": {"about": "By transition-state theory, at kT/h over the highest in free energy of the top and the two sides, with no tunnelling, diffusion or count of equivalent paths. Where two fragments meet, a constant is per site, and is to be multiplied by both coverages. The adsorbate's atoms vibrate harmonically on a rigid slab, with imaginary modes and those under 50 cm⁻¹ raised to that, which understates the entropy of what is loosely bound.", "°C": [200, 300, 400], "forward": {"rev-vdW-DF2_zero_point_change_to_the_top_eV": 0.0, "rev-vdW-DF2_prefactor_over_the_top_at_300_°C_per_s": "1.5e+12", "log10_rate_constant_per_s": {"rev-vdW-DF2": [1.4, 3.2, 4.6], "r²SCAN+rVV10": [-0.1, 2.0, 3.5], "optB88-vdW": [0.9, 2.9, 4.3], "RPBE": [3.0, 4.6, 5.7], "range": [3.1, 2.6, 2.2], "range_without_RPBE": [1.5, 1.2, 1.1]}}}, "in_rev-vdW-DF2": {"apart": {"MoCl4*": "Mo to 4 Mo; Cl to 2 Mo (×3); Cl to 1 Mo", "B*": "B to 4 Mo", "BCl*": "B to 4 Mo; Cl to 1 Mo"}, "along_the_path": {"before": {"eV_against_the_top_on_the_structures_mesh": -0.37, "parting_Mo1–Cl4_Å": 2.4, "forming_Cl4–B6_Å": 2.84, "bonded": "Mo to 4 Mo; Cl to 2 Mo (×2); Cl to 1 Mo (×2); B to 5 Mo"}, "top": {"eV_against_the_top_on_the_structures_mesh": 0.0, "parting_Mo1–Cl4_Å": 3.39, "forming_Cl4–B6_Å": 1.89, "bonded": "Mo to 3 Mo; Cl to 2 Mo (×2); Cl to 1 Mo (×2); B to 4 Mo"}, "after": {"eV_against_the_top_on_the_structures_mesh": -0.31, "parting_Mo1–Cl4_Å": 4.4, "forming_Cl4–B6_Å": 1.86, "bonded": "Mo to 3 Mo; Cl to 2 Mo (×2); Cl to 1 Mo (×2); B to 4 Mo"}}, "at_the_top": {"bonds_to_the_slab_Å": {"Mo1–Mo(s)": [2.36, 2.51, 2.99], "Cl2–Mo(s)": [2.54, 2.63], "Cl3–Mo(s)": [2.48], "Cl4–Mo(s)": [2.65], "Cl5–Mo(s)": [2.55, 2.62], "B6–Mo(s)": [2.23, 2.3, 2.35, 2.38]}, "own_bonds_Å": {"Mo1–Cl2": 2.5, "Mo1–Cl3": 2.46, "Mo1–Cl5": 2.57, "Cl4–B6": 1.89}, "bader_charge_e": -1.95, "bader_charges_e": {"Mo1": 0.67, "Cl2": -0.6, "Cl3": -0.58, "Cl4": -0.67, "Cl5": -0.6, "B6": -0.17}, "work_function_eV": {"clean": 4.45, "with_it": 4.49}, "d_band_centre_of_the_bonded_atoms_when_clean_eV": -0.19, "largest_move_of_a_slab_atom_Å": 0.21, "wavenumbers_cm-1": "36i 65 77 88 114 114 126 152 178 188 195 217 236 261 268 296 348 628", "structure_Å": "Mo1 0.00 0.00 1.64; Cl2 -0.14 -2.48 1.29; Cl3 2.22 -0.46 2.61; Cl4 -3.36 0.44 1.81; Cl5 -0.39 2.46 2.27; B6 -4.30 -0.25 0.33; Mo(s) -0.43 -0.88 -0.67; Mo(s) 0.53 1.65 0.04; Mo(s) 2.57 -0.38 0.15; Mo(s) 1.54 -2.84 -0.70; Mo(s) -2.47 0.93 -0.63; Mo(s) -1.48 3.43 0.10; Mo(s) -3.41 -1.50 -1.44; Mo(s) -5.45 0.43 -1.46; Mo(s) -5.39 -2.25 0.03"}}, "notes": ["MoCl3* has no energy, as it relaxed to MoCl* + 2 Cl*."], "run_times": ["a search for a fragment's poses with the learned potential PET-MAD (71 atoms): 884 s on 16 vCPUs (AMD EPYC).", "a search for a step's saddles with the learned potential PET-MAD (72 atoms): 2,686 s on 16 vCPUs (AMD EPYC).", "rev-vdW-DF2 search for a saddle and its ends in our DFT code, with the learned potential PET-MAD choosing the steps (72 atoms): 1,295 s on 16 vCPUs (AMD EPYC).", "rev-vdW-DF2 relaxation of a slab in our DFT code (66 atoms): 29 s on 16 vCPUs (AMD EPYC).", "rev-vdW-DF2 single point on a slab in our DFT code, with a search for lower electronic states, 3 runs (66 to 72 atoms): 16 to 366 s each on 16 vCPUs (AMD EPYC).", "r²SCAN+rVV10 single point on a slab in our DFT code, with a search for lower electronic states, 2 runs (66 to 72 atoms): 117 to 133 s each on 16 vCPUs (AMD EPYC).", "optB88-vdW single point on a slab in our DFT code, with a search for lower electronic states, 2 runs (66 to 72 atoms): 36 to 70 s each on 16 vCPUs (AMD EPYC, Intel Xeon).", "RPBE single point on a slab in our DFT code, with a search for lower electronic states, 2 runs (66 to 72 atoms): 34 to 47 s each on 16 vCPUs (AMD EPYC).", "searches for saddles and their ends with a learned potential, and not DFT (72 atoms): 32 s on one shared H100.", "rev-vdW-DF2 force constants of an adsorbate by finite differences in our DFT code (72 atoms): 729 s on 16 vCPUs (Intel Xeon)."]}